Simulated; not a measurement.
{"formula": "BaEuCu2Te2F2", "space_group": "P4mm", "property": "band gap", "method": {"name": "HSE06, without phonons or spin–orbit coupling, but for the values that name the coupling", "program": "our DFT code", "known_error": "In our tests on three rock-salt chalcogenides of divalent europium, HSE06's gap was 1 to 1.5 eV narrower than the measured one, and we have no test on its other compounds."}, "notes": ["Whether the gap is direct is judged in the zone of the magnetic cell, which is twice as large as the crystal's primitive cell and folds its bands.", "With divalent europium this gap depends on the code: VASP's is usually about 0.3 eV narrower than our DFT code's.", "That is with the moments along c, and is only an estimate, since a magnet's band edges may be other states in the two methods.", "The remaining notes are on the crystal's structure and ground state.", "r²SCAN can make the volume of a compound of divalent Eu 5% too small.", "r²SCAN puts europium's filled 4f states too high, so the real gap may be much wider than r²SCAN's.", "r²SCAN can choose the wrong magnetic order, or give one to a crystal that really has none."], "caution": "The crystal's structure or ground state is in some doubt; see the notes after the results.", "structure": {"cell": {"a": 4.31, "c": 9.307}, "sites": [["Ba", "1a", 0, 0, 0], ["Eu", "1b", 0.5, 0.5, 0.3079], ["Cu", "2c", 0.5, 0, 0.6419], ["Te", "1a", 0, 0, 0.4751], ["Te", "1b", 0.5, 0.5, 0.8103], ["F", "2c", 0.5, 0, 0.1651]], "relaxed_in": "r²SCAN", "starting_structure": "a calculated one from the Open Quantum Materials Database"}, "values": {"band_gap_eV": 2.09, "gap_type": "direct", "least_direct_gap_eV": 2.09, "band_gap_with_spin_orbit_eV": 1.82}, "ground_state": {"method": "r²SCAN", "program": "our DFT code", "energy_above_hull_meV_per_atom": 42, "band_gap_eV": 0.65, "band_gap_with_spin_orbit_eV": 0.38, "magnetic_order": "antiferromagnetic", "kind_of_order_is_decided_in_this_method": false}, "notes_on_the_results": {"notes": ["The gap with spin–orbit coupling is HSE06's, less the 0.27 eV that the coupling takes from the gap in r²SCAN on this structure.", "The remaining notes are on the crystal's structure and ground state.", "Going by its formulas, the lowest mixture of competing phases holds more trivalent Eu than the crystal does. r²SCAN binds that ion too weakly, and so puts the crystal too low against that mixture.", "The magnetic order is undecided, since the lowest states are too close to rank with confidence."]}, "run_times": {"this_property": ["Our DFT code, HSE06 single point with band energies (16 atoms, 32 k-points, bands at 2 k-points, spin-polarised): 53 s on 16 vCPUs (AMD EPYC)."]}}